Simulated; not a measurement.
{"series": "F at the O vacancy of amorphous In₃GaZn₂O₈ in a stack of amorphous Al₂O₃ on amorphous In₃GaZn₂O₈, by its depth at interface 1, amorphous In₃GaZn₂O₈ under amorphous Al₂O₃", "what_changes": "its depth, and with it the local bonds and strain, which differ from site to site", "about": "These values are gathered from the members' own records, and the series may have further members that aren't given here. A pair of members is compared in the methods that have both. The methods disagree on it if two put it in opposite orders, each by more than any stated margin, and it's otherwise too close to tell if one is within that margin. Signs are counted likewise. A percentage is null where the mean size is within the margin. Agreement between methods doesn't show that they're right.", "quantities": [{"quantity": "the binding energy against the free atoms or radicals, in eV, with the Fermi level at mid-gap in amorphous In₃GaZn₂O₈", "methods_and_checks": ["Plane-wave PAW DFT, with waves that fade out about a cutoff of 510 eV and end at 561, the one k-point (¼, ¼, ¼) and 0.01 eV of Gaussian smearing. The meta-GGA r²SCAN and the screened hybrid HSE06 each relaxed all the atoms, at a fixed lattice. The learned potential PET-MAD proposed the forms. Each defect is in its lowest held charge, and a group such as OH is whole unless a note says otherwise. A layer's band edges are calculated apart, in the same functional on a k-mesh, and lined up by the potential at its inner atoms. They are the bulk material's, and lack a thin layer's confinement, though a monolayer's are those of the lone sheet. A crystal's have r²SCAN's shift from spin–orbit coupling, which nothing else has, and a glass's lie in the tails of its bands. Against 10 measured activation energies of H₂'s reaction with dangling bonds and of the H's loss, with zero-point terms, HSE06 was 0.35 eV off on average (16% of their size). That missed our marks, but beat predicting no change between like cases. The others' mean misses were: HISS 0.36 eV (17%), r²SCAN 0.39 eV (18%). At the Si and Ge of a channel, its barriers counted from H₂ in the gas were on average 0.33 eV too low (21%), and its energies to free an H atom 0.48 eV too high (18%). Some of the measured barriers count from H₂ dissolved in the oxide, which could move that first error by 0.1 eV (6%) either way. Those are all in Si, SiGe, SiC or SiO₂, and no other material's, passivant's or step's energy was checked. r²SCAN's anharmonic X–H stretches were on average 2.6% from 12 measured ones, some of them on free surfaces. That failed our check, as it did no better between like cases than predicting no change. Against 10 measured levels of dangling bonds at Si and SiC under SiO₂, HSE06 was 0.58 eV off on average (28% of the gap). That failed our check, as it did no better between like cases than predicting no change. On Si its +1/0 levels were on average 0.31 eV too low (28%), and its 0/−1 levels 0.13 eV too high (12%). On SiC those of a C adatom over a second-layer C, which may not be the measured centre, were 2.01 eV too high (62%). Against 46 measured levels of main-group defects in bulk crystals, placed in the middle of such stacks' channels, HSE06 gave a value for 43, and was 0.13 eV off on average (7% of the gap). That missed our marks, but beat predicting no change between like cases. Against 24 measured levels of transition metals placed likewise, HSE06 was 0.18 eV off on average (13% of the gap). That passed our check. Against 9 measured levels in insulators, which are less surely assigned, HSE06 gave a value for 7, and was 0.54 eV off on average (8% of the insulator's calculated gap), mostly too low. That missed our marks, but beat predicting no change between like cases. Against 36 measured valence offsets at insulators, HSE06 was 0.73 eV off on average (36% of their size), mostly too low. That missed our marks, but beat predicting no change between like cases. HSE06's isotropic hyperfine couplings were a median of 22% from 9 measured ones. That missed our marks, but beat predicting no change between like cases."], "members": [{"member": "at a depth of 0.4 Å (O216, which was bonded to one Al, one Ga and one Zn)", "note": "At mid-gap HSE06 has the charge +2 when bare, and +1 with the passivant.", "HSE06": 3.57, "HISS": 3.73, "r²SCAN": 4.27}, {"member": "at a depth of 1.3 Å (O117, which was bonded to two In and one Ga)", "note": "At mid-gap HSE06 has the charge +2 when bare, and +1 with the passivant. Bare: In r²SCAN charge +2 lies 0.28 eV lower, by its relaxation alone, once the defect has moved to a site nearby, which isn't counted here.", "HSE06": 3.87, "HISS": 4.04, "r²SCAN": 4.55}, {"member": "at a depth of 2.6 Å (O74, which was bonded to three In and one Zn)", "note": "At mid-gap HSE06 has the charge +2 when bare, and +1 with the passivant. Bare: In HSE06's charge +2 every held start rebonded, so that the defect left the site at which it was made, or spread into the glass. A level to a charge that stayed includes that rearrangement, which needn't be undone when the carrier returns.", "HSE06": 4.09, "HISS": 4.15, "r²SCAN": 4.82}, {"member": "at a depth of 7.9 Å (O75, which was bonded to four In)", "note": "At mid-gap HSE06 has the charge +2 when bare, and +1 with the passivant. Bare: In HSE06's charge +2 the atoms that have moved or rebonded reach nearly or right across the cell, so that form may need its own periodic images. In HSE06's charge +1 the passivated vacancy has moved or spread, by the test that the bare one has. Such a charge's energies and levels include that rearrangement. Bare: In HSE06's charge +2 every held start rebonded, so that the defect left the site at which it was made, or spread into the glass. A level to a charge that stayed includes that rearrangement, which needn't be undone when the carrier returns. Bare: In charge +2 the atoms ended in different forms in HSE06 and r²SCAN, so part of their difference is one of structure. With the passivant: In HSE06 these atoms have left their sites in the clean stack, by up to 4.6 Å: in charge +1, F271 and O243. The energies and levels of such a charge include that rearrangement.", "HSE06": 2.78, "HISS": 2.8, "r²SCAN": 3.57}], "agreement": {"margin": 0.05, "all methods": {"on_each_member's_sign": {"agree": 4, "disagree": 0}, "on_each_pair's_order": {"agree": 6, "disagree": 0}}, "HISS against HSE06": {"on_each_member's_sign": {"agree": 4, "disagree": 0}, "on_each_pair's_order": {"agree": 6, "disagree": 0}, "mean_difference": 0.103, "mean_absolute_difference_as_percent_of_the_mean_size": 2.9, "mean_absolute_difference_in_changes_between_members_as_percent_of_their_mean_size": 13.0}, "r²SCAN against HSE06": {"on_each_member's_sign": {"agree": 4, "disagree": 0}, "on_each_pair's_order": {"agree": 6, "disagree": 0}, "mean_difference": 0.725, "mean_absolute_difference_as_percent_of_the_mean_size": 20.3, "mean_absolute_difference_in_changes_between_members_as_percent_of_their_mean_size": 8.5}}}, {"quantity": "the energy that passivation takes up, in eV, with atoms exchanged with their elements and the Fermi level at mid-gap in amorphous In₃GaZn₂O₈", "methods_and_checks": ["Plane-wave PAW DFT, with waves that fade out about a cutoff of 510 eV and end at 561, the one k-point (¼, ¼, ¼) and 0.01 eV of Gaussian smearing. The meta-GGA r²SCAN and the screened hybrid HSE06 each relaxed all the atoms, at a fixed lattice. The learned potential PET-MAD proposed the forms. Each defect is in its lowest held charge, and a group such as OH is whole unless a note says otherwise. A layer's band edges are calculated apart, in the same functional on a k-mesh, and lined up by the potential at its inner atoms. They are the bulk material's, and lack a thin layer's confinement, though a monolayer's are those of the lone sheet. A crystal's have r²SCAN's shift from spin–orbit coupling, which nothing else has, and a glass's lie in the tails of its bands. Against 10 measured activation energies of H₂'s reaction with dangling bonds and of the H's loss, with zero-point terms, HSE06 was 0.35 eV off on average (16% of their size). That missed our marks, but beat predicting no change between like cases. The others' mean misses were: HISS 0.36 eV (17%), r²SCAN 0.39 eV (18%). At the Si and Ge of a channel, its barriers counted from H₂ in the gas were on average 0.33 eV too low (21%), and its energies to free an H atom 0.48 eV too high (18%). Some of the measured barriers count from H₂ dissolved in the oxide, which could move that first error by 0.1 eV (6%) either way. Those are all in Si, SiGe, SiC or SiO₂, and no other material's, passivant's or step's energy was checked. r²SCAN's anharmonic X–H stretches were on average 2.6% from 12 measured ones, some of them on free surfaces. That failed our check, as it did no better between like cases than predicting no change. Against 10 measured levels of dangling bonds at Si and SiC under SiO₂, HSE06 was 0.58 eV off on average (28% of the gap). That failed our check, as it did no better between like cases than predicting no change. On Si its +1/0 levels were on average 0.31 eV too low (28%), and its 0/−1 levels 0.13 eV too high (12%). On SiC those of a C adatom over a second-layer C, which may not be the measured centre, were 2.01 eV too high (62%). Against 46 measured levels of main-group defects in bulk crystals, placed in the middle of such stacks' channels, HSE06 gave a value for 43, and was 0.13 eV off on average (7% of the gap). That missed our marks, but beat predicting no change between like cases. Against 24 measured levels of transition metals placed likewise, HSE06 was 0.18 eV off on average (13% of the gap). That passed our check. Against 9 measured levels in insulators, which are less surely assigned, HSE06 gave a value for 7, and was 0.54 eV off on average (8% of the insulator's calculated gap), mostly too low. That missed our marks, but beat predicting no change between like cases. Against 36 measured valence offsets at insulators, HSE06 was 0.73 eV off on average (36% of their size), mostly too low. That missed our marks, but beat predicting no change between like cases. HSE06's isotropic hyperfine couplings were a median of 22% from 9 measured ones. That missed our marks, but beat predicting no change between like cases."], "members": [{"member": "at a depth of 0.4 Å (O216, which was bonded to one Al, one Ga and one Zn)", "note": "At mid-gap HSE06 has the charge +2 when bare, and +1 with the passivant.", "HSE06": -2.79, "HISS": -3.08, "r²SCAN": -3.41}, {"member": "at a depth of 1.3 Å (O117, which was bonded to two In and one Ga)", "note": "At mid-gap HSE06 has the charge +2 when bare, and +1 with the passivant. Bare: In r²SCAN charge +2 lies 0.28 eV lower, by its relaxation alone, once the defect has moved to a site nearby, which isn't counted here.", "HSE06": -3.09, "HISS": -3.39, "r²SCAN": -3.69}, {"member": "at a depth of 2.6 Å (O74, which was bonded to three In and one Zn)", "note": "At mid-gap HSE06 has the charge +2 when bare, and +1 with the passivant. Bare: In HSE06's charge +2 every held start rebonded, so that the defect left the site at which it was made, or spread into the glass. A level to a charge that stayed includes that rearrangement, which needn't be undone when the carrier returns.", "HSE06": -3.31, "HISS": -3.51, "r²SCAN": -3.96}, {"member": "at a depth of 7.9 Å (O75, which was bonded to four In)", "note": "At mid-gap HSE06 has the charge +2 when bare, and +1 with the passivant. Bare: In HSE06's charge +2 the atoms that have moved or rebonded reach nearly or right across the cell, so that form may need its own periodic images. In HSE06's charge +1 the passivated vacancy has moved or spread, by the test that the bare one has. Such a charge's energies and levels include that rearrangement. Bare: In HSE06's charge +2 every held start rebonded, so that the defect left the site at which it was made, or spread into the glass. A level to a charge that stayed includes that rearrangement, which needn't be undone when the carrier returns. Bare: In charge +2 the atoms ended in different forms in HSE06 and r²SCAN, so part of their difference is one of structure. With the passivant: In HSE06 these atoms have left their sites in the clean stack, by up to 4.6 Å: in charge +1, F271 and O243. The energies and levels of such a charge include that rearrangement.", "HSE06": -2.0, "r²SCAN": -2.72}]}]}